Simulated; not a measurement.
{"series": "The cleavage of C11b WSi2", "what_changes": "the plane", "about": "These values are gathered from the members' own records, and the series may have further members that aren't given here. A pair of members is compared in the methods that have both. The methods disagree on it if two put it in opposite orders, each by more than any stated margin, and it's otherwise too close to tell if one is within that margin. Signs are counted likewise. A percentage is null where the mean size is within the margin. Agreement between methods doesn't show that they're right.", "quantities": [{"quantity": "the lowest relaxed work of separation, in J/m²", "methods_and_checks": ["The work of separation is the energy to part the crystal at a cut, per unit area, and so is the sum of the two new faces' energies. The rigid one moves the two sides apart with no atom relaxed, and the traction is its slope with the opening. r²SCAN relaxed a member in VASP 6.6.1 (a patched build), and any other functional is a single point on its structures, strained to its own lattice but for HSE06 and r²SCAN+rVV10. The main method missed its check against published measurements, most of them taken from abstracts or at second hand: Griffith's toughness was off by 64% (1.3 MPa√m) at the median of 12 measured planes of metallic crystals, and too low in 9, as plastic flow adds to the real one, and the order was right in 60% of the pairs whose measurements differ by over 30%. The plane of lowest toughness was one that is seen to cleave most readily in 36 of 47 crystals."], "members": [{"member": "(0 0 1)", "r2SCAN": 5.36, "PBEsol": 5.64, "RPBE": 4.7, "r2SCAN+rVV10": 5.93}, {"member": "(1 0 1)", "r2SCAN": 4.55, "PBEsol": 4.86, "RPBE": 3.91, "r2SCAN+rVV10": 5.13}, {"member": "(1 1 0)", "r2SCAN": 4.89, "PBEsol": 5.12, "RPBE": 4.27, "r2SCAN+rVV10": 5.47}, {"member": "(1 0 3)", "r2SCAN": 5.16, "PBEsol": 5.35, "RPBE": 4.44, "r2SCAN+rVV10": 5.73}, {"member": "(1 1 2)", "r2SCAN": 5.11, "PBEsol": 5.53, "RPBE": 4.44, "r2SCAN+rVV10": 5.71}, {"member": "(1 0 0)", "r2SCAN": 5.34, "PBEsol": 5.61, "RPBE": 4.62, "r2SCAN+rVV10": 5.94}, {"member": "(1 1 1)", "note": "No wider cell was searched.", "r2SCAN": 5.08, "PBEsol": 5.44, "RPBE": 4.42, "r2SCAN+rVV10": 5.69}], "agreement": {"margin": 0.03, "all methods": {"on_each_member's_sign": {"agree": 7, "disagree": 0}, "on_each_pair's_order": {"agree": 17, "disagree": 2, "too_close_to_tell": 2}}, "PBEsol against r2SCAN": {"on_each_member's_sign": {"agree": 7, "disagree": 0}, "on_each_pair's_order": {"agree": 17, "disagree": 2, "too_close_to_tell": 2}, "mean_difference": 0.294, "mean_absolute_difference_as_percent_of_the_mean_size": 5.8, "mean_absolute_difference_in_changes_between_members_as_percent_of_their_mean_size": 29.0}, "RPBE against r2SCAN": {"on_each_member's_sign": {"agree": 7, "disagree": 0}, "on_each_pair's_order": {"agree": 17, "disagree": 0, "too_close_to_tell": 4}, "mean_difference": -0.67, "mean_absolute_difference_as_percent_of_the_mean_size": 13.2, "mean_absolute_difference_in_changes_between_members_as_percent_of_their_mean_size": 13.8}, "r2SCAN+rVV10 against r2SCAN": {"on_each_member's_sign": {"agree": 7, "disagree": 0}, "on_each_pair's_order": {"agree": 18, "disagree": 0, "too_close_to_tell": 3}, "mean_difference": 0.587, "mean_absolute_difference_as_percent_of_the_mean_size": 11.6, "mean_absolute_difference_in_changes_between_members_as_percent_of_their_mean_size": 5.9}}}, {"quantity": "the rigid work of separation, in J/m²", "methods_and_checks": ["The work of separation is the energy to part the crystal at a cut, per unit area, and so is the sum of the two new faces' energies. The rigid one moves the two sides apart with no atom relaxed, and the traction is its slope with the opening. r²SCAN relaxed a member in VASP 6.6.1 (a patched build), and any other functional is a single point on its structures, strained to its own lattice but for HSE06 and r²SCAN+rVV10. The main method missed its check against published measurements, most of them taken from abstracts or at second hand: Griffith's toughness was off by 64% (1.3 MPa√m) at the median of 12 measured planes of metallic crystals, and too low in 9, as plastic flow adds to the real one, and the order was right in 60% of the pairs whose measurements differ by over 30%. The plane of lowest toughness was one that is seen to cleave most readily in 36 of 47 crystals."], "members": [{"member": "(0 0 1)", "r2SCAN": 5.44, "PBEsol": 5.7, "RPBE": 4.76, "r2SCAN+rVV10": 6.01}, {"member": "(1 0 1)", "r2SCAN": 4.85, "PBEsol": 5.12, "RPBE": 4.17, "r2SCAN+rVV10": 5.43}, {"member": "(1 1 0)", "r2SCAN": 5.17, "PBEsol": 5.39, "RPBE": 4.55, "r2SCAN+rVV10": 5.76}, {"member": "(1 0 3)", "r2SCAN": 5.49, "PBEsol": 5.66, "RPBE": 4.76, "r2SCAN+rVV10": 6.07}, {"member": "(1 1 2)", "r2SCAN": 5.93, "PBEsol": 6.24, "RPBE": 5.18, "r2SCAN+rVV10": 6.53}, {"member": "(1 0 0)", "r2SCAN": 6.1, "PBEsol": 6.27, "RPBE": 5.31, "r2SCAN+rVV10": 6.67}, {"member": "(1 1 1)", "note": "No wider cell was searched.", "r2SCAN": 5.68, "PBEsol": 5.96, "RPBE": 4.97, "r2SCAN+rVV10": 6.29}], "agreement": {"margin": 0.03, "all methods": {"on_each_member's_sign": {"agree": 7, "disagree": 0}, "on_each_pair's_order": {"agree": 19, "disagree": 1, "too_close_to_tell": 1}}, "PBEsol against r2SCAN": {"on_each_member's_sign": {"agree": 7, "disagree": 0}, "on_each_pair's_order": {"agree": 19, "disagree": 1, "too_close_to_tell": 1}, "mean_difference": 0.24, "mean_absolute_difference_as_percent_of_the_mean_size": 4.3, "mean_absolute_difference_in_changes_between_members_as_percent_of_their_mean_size": 12.5}, "RPBE against r2SCAN": {"on_each_member's_sign": {"agree": 7, "disagree": 0}, "on_each_pair's_order": {"agree": 20, "disagree": 0, "too_close_to_tell": 1}, "mean_difference": -0.709, "mean_absolute_difference_as_percent_of_the_mean_size": 12.8, "mean_absolute_difference_in_changes_between_members_as_percent_of_their_mean_size": 12.7}, "r2SCAN+rVV10 against r2SCAN": {"on_each_member's_sign": {"agree": 7, "disagree": 0}, "on_each_pair's_order": {"agree": 21, "disagree": 0}, "mean_difference": 0.586, "mean_absolute_difference_as_percent_of_the_mean_size": 10.6, "mean_absolute_difference_in_changes_between_members_as_percent_of_their_mean_size": 3.4}}}, {"quantity": "the peak of the rigid traction, in GPa", "methods_and_checks": ["The work of separation is the energy to part the crystal at a cut, per unit area, and so is the sum of the two new faces' energies. The rigid one moves the two sides apart with no atom relaxed, and the traction is its slope with the opening. r²SCAN relaxed a member in VASP 6.6.1 (a patched build), and any other functional is a single point on its structures, strained to its own lattice but for HSE06 and r²SCAN+rVV10. The main method missed its check against published measurements, most of them taken from abstracts or at second hand: Griffith's toughness was off by 64% (1.3 MPa√m) at the median of 12 measured planes of metallic crystals, and too low in 9, as plastic flow adds to the real one, and the order was right in 60% of the pairs whose measurements differ by over 30%. The plane of lowest toughness was one that is seen to cleave most readily in 36 of 47 crystals."], "members": [{"member": "(0 0 1)", "r2SCAN": 37.8, "PBEsol": 38.0, "RPBE": 34.3, "r2SCAN+rVV10": 38.8}, {"member": "(1 0 1)", "r2SCAN": 41.6, "PBEsol": 40.8, "RPBE": 36.8, "r2SCAN+rVV10": 42.6}, {"member": "(1 1 0)", "r2SCAN": 38.9, "PBEsol": 39.9, "RPBE": 35.6, "r2SCAN+rVV10": 40.2}, {"member": "(1 0 3)", "r2SCAN": 47.4, "PBEsol": 46.4, "RPBE": 41.7, "r2SCAN+rVV10": 48.5}, {"member": "(1 1 2)", "r2SCAN": 45.6, "PBEsol": 46.3, "RPBE": 41.3, "r2SCAN+rVV10": 46.8}, {"member": "(1 0 0)", "r2SCAN": 44.9, "PBEsol": 44.5, "RPBE": 40.1, "r2SCAN+rVV10": 46.1}, {"member": "(1 1 1)", "note": "No wider cell was searched.", "r2SCAN": 41.3, "PBEsol": 42.1, "RPBE": 37.5, "r2SCAN+rVV10": 42.5}], "agreement": {"margin": 0.3, "all methods": {"on_each_member's_sign": {"agree": 7, "disagree": 0}, "on_each_pair's_order": {"agree": 19, "disagree": 0, "too_close_to_tell": 2}}, "PBEsol against r2SCAN": {"on_each_member's_sign": {"agree": 7, "disagree": 0}, "on_each_pair's_order": {"agree": 19, "disagree": 0, "too_close_to_tell": 2}, "mean_difference": 0.0714, "mean_absolute_difference_as_percent_of_the_mean_size": 1.6, "mean_absolute_difference_in_changes_between_members_as_percent_of_their_mean_size": 22.5}, "RPBE against r2SCAN": {"on_each_member's_sign": {"agree": 7, "disagree": 0}, "on_each_pair's_order": {"agree": 20, "disagree": 0, "too_close_to_tell": 1}, "mean_difference": -4.31, "mean_absolute_difference_as_percent_of_the_mean_size": 10.2, "mean_absolute_difference_in_changes_between_members_as_percent_of_their_mean_size": 23.6}, "r2SCAN+rVV10 against r2SCAN": {"on_each_member's_sign": {"agree": 7, "disagree": 0}, "on_each_pair's_order": {"agree": 20, "disagree": 0, "too_close_to_tell": 1}, "mean_difference": 1.14, "mean_absolute_difference_as_percent_of_the_mean_size": 2.7, "mean_absolute_difference_in_changes_between_members_as_percent_of_their_mean_size": 3.1}}}, {"quantity": "Griffith's toughness at its least, in MPa√m", "methods_and_checks": ["The work of separation is the energy to part the crystal at a cut, per unit area, and so is the sum of the two new faces' energies. The rigid one moves the two sides apart with no atom relaxed, and the traction is its slope with the opening. r²SCAN relaxed a member in VASP 6.6.1 (a patched build), and any other functional is a single point on its structures, strained to its own lattice but for HSE06 and r²SCAN+rVV10. The main method missed its check against published measurements, most of them taken from abstracts or at second hand: Griffith's toughness was off by 64% (1.3 MPa√m) at the median of 12 measured planes of metallic crystals, and too low in 9, as plastic flow adds to the real one, and the order was right in 60% of the pairs whose measurements differ by over 30%. The plane of lowest toughness was one that is seen to cleave most readily in 36 of 47 crystals."], "members": [{"member": "(0 0 1)", "r2SCAN": 1.7}, {"member": "(1 0 1)", "r2SCAN": 1.47}, {"member": "(1 1 0)", "r2SCAN": 1.5}, {"member": "(1 0 3)", "r2SCAN": 1.63}, {"member": "(1 1 2)", "r2SCAN": 1.57}, {"member": "(1 0 0)", "r2SCAN": 1.57}, {"member": "(1 1 1)", "note": "No wider cell was searched.", "r2SCAN": 1.54}]}]}